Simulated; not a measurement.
{"material": "amorphous SiO₂/largely crystalline HfO₂ with an oxide layer of 75% Yb and 25% Ti", "family": "dipole layers between amorphous silica and largely crystalline hafnia", "design": {"dopant": "Ti", "codopant": "Yb", "share": 75}, "added_cations_1e14_per_cm2": {"Ti": 1.81, "Yb": 5.44}, "method": "Learned potentials made this structure. NEP89 quenched the two films, and PET-MAD relaxed them, and then, with every mass set to 25 u, melted the middle of the stack at 5000 K, held it at 3200 K for 4.5 ps, cooled it to 1400 K in 9 ps and then to 100 K, and relaxed it. r²SCAN in VASP at 420 eV (PAW, Γ point, dipole correction) then relaxed it for up to 12 steps, towards 0.12 eV/Å. Atoms tagged 0 stayed where the potentials put them, and those tagged 2 moved as one body. A threshold shift is the vacuum step of a blank, which is the same stack with a layer of HfO₂, less this stack's. The learned potential is poor for open 4f shells, so it melted Lu in place of Yb, and only the DFT relaxation tells the two apart. There Yb is trivalent, with its 4f electrons held in the core, so their levels are left out of the gap. Our DFT code has no PAW file of Eu, Gd or Yb with 4f in the core, so VASP calculated these cells. The undoped ones are our DFT code's.", "check_against_measurements": "This method missed its check: for six elements, differences between mean shifts were 0.32 V off, where 0.25 was allowed and predicting no change gives 0.44. That supports a large change's direction, and not its size. The other quantities are unchecked. Measured with Ti alone, in other stacks: about +0.25 V for 1 nm of its oxide (Maeng et al., Applied Physics Letters 96, 082905, 2010). No measured shift was compared for Yb.", "limits": "There is no silicon channel, gate metal or fixed charge, and the layer was put at the interface by hand. The potentials have no explicit long-range electrostatics. PET-MAD's energies favour large dipoles more than r²SCAN's do, so it probably exaggerates differences between layers. The slab's free faces can set its gap. The melt's height is fixed by an assumed volume for each oxide, which the added thickness mostly repeats.", "note": "This is one small glass. Its step scatters from glass to glass by 0.6 to 1.2 V, depending on the layer, so only the mean of many is a prediction. A state's shares are of its weight inside VASP's PAW spheres, and another division would give other shares.", "zero_of_the_shifts": "The blank only adds HfO₂ to HfO₂, which should shift nothing, yet its vacuum step lies 0.26 ± 0.05 V from that of the stack with no layer, for an unknown cause. So the zero of these shifts is unsure by about that much, and those from the blank were mostly more negative than the measured ones. This layer's mean shift is negative from the blank and positive from the stack with no layer, so the calculation doesn't show which way it moves a threshold.", "threshold_shift_of_all_cells_V": {"mean": -0.137, "standard_error": 0.068, "cells": 126, "mean_from_the_stack_with_no_layer": 0.123}, "r2SCAN": {"vacuum_step_hafnia_less_silica_eV": -1.857, "slab_gap_eV": 3.244, "highest_filled_state_shares": {"Si": 0.0, "O": 0.9, "Hf": 0.09, "Yb": 0.0, "Ti": 0.0}, "lowest_empty_state_shares": {"Si": 0.01, "O": 0.1, "Hf": 0.01, "Yb": 0.02, "Ti": 0.86}, "threshold_shift_V": -0.285, "largest_force_left_eV_per_angstrom": 0.124, "dopants": {"Ti": {"effective_coordination_number": 4.28, "oxygen_bond_angstrom": 1.892, "share_of_its_oxygens_on_Si": 0.56, "share_of_its_oxygens_on_Hf": 0.11}, "Yb": {"effective_coordination_number": 4.91, "oxygen_bond_angstrom": 2.194, "share_of_its_oxygens_on_Si": 0.73, "share_of_its_oxygens_on_Hf": 0.23}}, "Si_O_Si_bridges": 37, "oxygens_on_one_Si": 22, "O_O_bonds": 0}, "structure_from_the_learned_potentials": {"cell_angstrom": [10.5, 10.5, 29.0], "elements": "Si Si O O O Si O Si Si O O Si O O Si O O O O O O Si O O Si Si Si Si O O O Si O O O O Si O Si O O O O O Si O O O Si O O Si O Si O O Si O O O Si O Si O O O O O Si O Si O Hf O Hf O O O O O O O O O Hf Hf Hf Hf O O O O O O O Hf Hf Hf O O O O O Hf Hf O O O O Hf O Hf O O O Hf O Hf Hf O Hf O O Hf O O O O Hf Hf Hf O Hf O O O O O Hf O Hf O O O O O Yb Yb Yb Yb O O O Yb O O O O Ti O O Ti O O Yb", "tags": "110100111011100001001011010000100110001000000011011111000101111100111011111111111121212121222112112221222221222212122122121212212121112121111222111111111111111111111", "positions_angstrom": [[9.206, 5.644, 12.452], [5.749, 7.539, 9.515], [6.332, 1.3, 5.203], [5.945, 4.805, 16.738], [5.314, 8.679, 8.41], [4.929, 1.329, 6.056], [4.009, 10.304, 9.953], [7.686, 4.315, 10.51], [10.455, 10.149, 11.403], [9.841, 3.925, 6.93], [6.41, 5.062, 11.138], [5.23, 6.217, 16.241], [0.427, 3.121, 11.683], [1.359, 10.039, 5.449], [8.41, 9.022, 7.397], [3.289, 8.158, 5.63], [5.456, 6.79, 6.426], [8.937, 5.319, 10.911], [3.045, 9.826, 7.642], [9.927, 9.384, 6.968], [6.209, 6.518, 14.982], [8.284, 3.799, 7.391], [2.194, 1.57, 10.553], [9.16, 9.151, 11.345], [10.483, 0.13, 6.094], [9.816, 5.655, 17.297], [7.74, 1.018, 5.977], [6.879, 6.454, 7.12], [4.402, 2.863, 6.136], [0.426, 1.409, 6.965], [10.117, 0.947, 10.461], [3.821, 6.833, 6.409], [3.861, 0.31, 5.366], [5.471, 1.912, 12.267], [7.851, 1.158, 13.169], [8.003, 7.577, 6.792], [0.567, 2.962, 7.356], [3.082, 6.84, 7.887], [0.689, 2.185, 10.379], [7.867, 2.301, 6.964], [8.279, 9.181, 8.989], [9.19, 0.723, 5.223], [6.716, 6.516, 8.74], [3.444, 5.372, 5.782], [4.472, 10.071, 8.416], [1.948, 3.514, 6.782], [4.202, 7.962, 13.928], [1.417, 9.607, 10.896], [2.856, 9.693, 6.012], [0.224, 6.154, 12.692], [7.76, 2.814, 11.172], [3.398, 5.794, 9.116], [6.595, 8.198, 10.774], [7.036, 1.541, 11.86], [8.104, 3.951, 8.983], [0.556, 2.949, 8.974], [3.469, 4.04, 6.732], [0.067, 0.181, 12.926], [7.447, 10.14, 6.759], [8.452, 6.836, 13.312], [4.922, 2.775, 13.558], [3.319, 10.469, 12.472], [2.159, 3.282, 14.761], [8.806, 4.32, 13.313], [3.98, 4.497, 8.237], [5.157, 0.792, 7.59], [2.271, 5.327, 10.113], [7.027, 0.256, 10.825], [2.765, 0.095, 10.981], [7.414, 4.981, 6.696], [7.779, 9.355, 10.508], [1.679, 4.792, 14.435], [7.664, 6.916, 19.553], [9.553, 2.096, 20.117], [7.666, 1.49, 19.654], [1.316, 7.816, 14.494], [9.427, 7.664, 20.194], [7.732, 8.416, 18.051], [10.198, 0.421, 16.291], [0.961, 1.951, 18.082], [6.173, 5.446, 19.716], [8.517, 5.631, 18.268], [2.492, 9.501, 23.789], [2.987, 10.483, 15.315], [2.49, 2.817, 22.263], [2.085, 3.742, 18.342], [5.989, 8.066, 22.269], [9.512, 9.315, 17.413], [4.24, 6.662, 21.783], [6.11, 0.119, 19.428], [9.491, 9.497, 23.794], [7.739, 9.184, 21.976], [2.489, 1.441, 23.736], [8.607, 0.498, 18.148], [3.982, 10.284, 18.066], [4.242, 0.152, 23.361], [9.532, 2.201, 17.163], [0.816, 7.202, 19.566], [2.49, 6.691, 23.738], [0.74, 9.184, 21.973], [0.743, 6.663, 21.782], [5.131, 7.257, 17.588], [0.74, 3.934, 21.97], [5.99, 2.818, 22.263], [7.741, 0.15, 23.362], [2.488, 4.249, 23.79], [7.738, 6.664, 21.783], [7.605, 2.874, 18.146], [4.239, 1.413, 21.779], [7.74, 5.401, 23.362], [0.742, 1.412, 21.778], [9.49, 2.817, 22.263], [2.692, 7.707, 20.036], [5.991, 4.246, 23.792], [2.566, 0.056, 20.234], [4.24, 5.401, 23.364], [7.741, 1.413, 21.779], [4.091, 1.136, 16.478], [0.741, 5.4, 23.361], [9.49, 6.688, 23.736], [0.866, 0.835, 19.746], [4.24, 3.935, 21.975], [3.88, 4.867, 18.68], [9.49, 8.067, 22.267], [5.88, 7.959, 20.033], [4.243, 9.187, 21.972], [9.49, 1.437, 23.732], [1.311, 5.344, 19.256], [2.491, 8.067, 22.266], [4.188, 1.048, 19.724], [0.741, 0.152, 23.359], [0.381, 9.494, 18.87], [5.785, 9.262, 17.904], [3.672, 6.064, 15.834], [5.99, 9.495, 23.797], [5.938, 2.6, 20.186], [9.491, 4.247, 23.79], [2.493, 2.648, 20.034], [5.802, 3.864, 18.526], [0.056, 7.106, 17.632], [4.367, 6.579, 19.631], [5.991, 1.435, 23.73], [7.741, 3.935, 21.973], [5.987, 6.686, 23.738], [8.729, 2.83, 15.504], [9.569, 8.641, 15.394], [4.624, 10.019, 13.984], [9.619, 2.31, 13.431], [7.542, 4.602, 15.056], [1.77, 4.792, 12.049], [4.48, 6.691, 10.051], [4.421, 2.348, 18.119], [5.096, 1.742, 14.81], [0.972, 10.228, 14.739], [0.065, 4.193, 17.336], [5.783, 4.136, 13.765], [9.35, 5.868, 15.722], [3.482, 5.849, 12.804], [9.98, 7.173, 14.492], [0.997, 2.161, 14.56], [5.647, 10.133, 16.156], [2.887, 6.748, 14.315], [3.301, 3.068, 13.508], [2.82, 2.999, 16.25], [5.562, 6.13, 12.757]]}, "structure_after_r2SCAN": {"cell_angstrom": [10.5, 10.5, 29.0], "elements": "Si Si O O O Si O Si Si O O Si O O Si O O O O O O Si O O Si Si Si Si O O O Si O O O O Si O Si O O O O O Si O O O Si O O Si O Si O O Si O O O Si O Si O O O O O Si O Si O Hf O Hf O O O O O O O O O Hf Hf Hf Hf O O O O O O O Hf Hf Hf O O O O O Hf Hf O O O O Hf O Hf O O O Hf O Hf Hf O Hf O O Hf O O O O Hf Hf Hf O Hf O O O O O Hf O Hf O O O O O Yb Yb Yb Yb O O O Yb O O O O Ti O O Ti O O Yb", "tags": "110100111011100001001011010000100110001000000011011111000101111100111011111111111121212121222112112221222221222212122122121212212121112121111222111111111111111111111", "positions_angstrom": [[9.614, 5.539, 12.379], [5.767, 7.546, 9.519], [6.332, 1.3, 5.203], [6.446, 4.733, 16.672], [5.314, 8.679, 8.41], [4.929, 1.329, 6.056], [4.077, 10.262, 9.985], [7.875, 4.332, 10.521], [10.542, 10.135, 11.398], [9.841, 3.925, 6.93], [6.649, 5.134, 11.156], [5.771, 6.176, 16.204], [0.689, 3.112, 11.709], [1.359, 10.039, 5.449], [8.41, 9.022, 7.397], [3.289, 8.158, 5.63], [5.456, 6.79, 6.426], [9.197, 5.261, 10.861], [3.045, 9.826, 7.642], [9.927, 9.384, 6.968], [6.758, 6.487, 14.961], [8.284, 3.799, 7.391], [2.289, 1.532, 10.476], [9.251, 9.137, 11.339], [10.483, 0.13, 6.094], [10.448, 5.543, 17.169], [7.74, 1.018, 5.977], [6.879, 6.454, 7.12], [4.402, 2.863, 6.136], [0.426, 1.409, 6.965], [10.199, 0.975, 10.519], [3.821, 6.833, 6.409], [3.861, 0.31, 5.366], [5.702, 1.86, 12.274], [8.138, 1.182, 13.136], [8.003, 7.577, 6.792], [0.567, 2.962, 7.356], [3.082, 6.84, 7.887], [0.794, 2.198, 10.369], [7.867, 2.301, 6.964], [8.279, 9.181, 8.989], [9.19, 0.723, 5.223], [6.716, 6.516, 8.74], [3.444, 5.372, 5.782], [4.472, 10.071, 8.416], [1.948, 3.514, 6.782], [4.72, 7.995, 13.75], [1.477, 9.568, 10.837], [2.856, 9.693, 6.012], [0.645, 5.994, 12.628], [7.94, 2.826, 11.156], [3.428, 5.8, 9.113], [6.648, 8.185, 10.79], [7.283, 1.542, 11.85], [8.104, 3.951, 8.983], [0.556, 2.949, 8.974], [3.469, 4.04, 6.732], [0.286, 0.139, 12.919], [7.447, 10.14, 6.759], [8.922, 6.784, 13.237], [5.315, 2.79, 13.592], [3.285, 10.444, 12.511], [2.597, 3.343, 14.831], [9.168, 4.245, 13.26], [3.98, 4.497, 8.237], [5.157, 0.792, 7.59], [2.36, 5.279, 10.153], [7.142, 0.228, 10.873], [2.807, 0.06, 10.964], [7.414, 4.981, 6.696], [7.855, 9.321, 10.518], [2.168, 4.875, 14.498], [8.345, 6.809, 19.453], [10.24, 1.988, 20.034], [8.358, 1.419, 19.527], [1.796, 7.839, 14.307], [10.119, 7.522, 20.092], [8.405, 8.338, 17.991], [10.891, 0.289, 16.163], [1.629, 1.833, 18.008], [6.845, 5.346, 19.592], [9.161, 5.539, 18.161], [3.19, 9.358, 23.676], [3.547, 10.391, 15.249], [3.188, 2.674, 22.15], [2.739, 3.625, 18.261], [6.687, 7.923, 22.156], [10.167, 9.227, 17.311], [4.938, 6.52, 21.67], [6.809, 0.044, 19.32], [10.189, 9.354, 23.68], [8.438, 9.042, 21.863], [3.187, 1.298, 23.623], [9.322, 0.434, 18.036], [4.646, 10.115, 18.045], [4.94, 0.009, 23.248], [10.239, 2.077, 16.986], [1.489, 7.086, 19.436], [3.188, 6.548, 23.625], [1.438, 9.042, 21.86], [1.441, 6.521, 21.669], [5.762, 7.182, 17.558], [1.438, 3.792, 21.857], [6.688, 2.675, 22.15], [8.439, 0.008, 23.249], [3.186, 4.107, 23.677], [8.437, 6.522, 21.67], [8.248, 2.8, 18.058], [4.937, 1.271, 21.666], [8.439, 5.258, 23.249], [1.441, 1.27, 21.664], [10.188, 2.674, 22.15], [3.364, 7.559, 19.941], [6.69, 4.103, 23.679], [3.228, -0.052, 20.136], [4.938, 5.258, 23.251], [8.44, 1.27, 21.666], [4.73, 0.919, 16.447], [1.439, 5.258, 23.248], [10.189, 6.545, 23.623], [1.528, 0.7, 19.644], [4.939, 3.792, 21.862], [4.527, 4.742, 18.658], [10.188, 7.924, 22.154], [6.573, 7.848, 19.952], [4.942, 9.044, 21.859], [10.188, 1.294, 23.619], [1.936, 5.228, 19.126], [3.19, 7.924, 22.153], [4.848, 0.939, 19.636], [1.439, 0.009, 23.246], [1.046, 9.371, 18.765], [6.47, 9.171, 17.856], [4.212, 6.156, 15.781], [6.688, 9.352, 23.684], [6.61, 2.493, 20.091], [10.189, 4.105, 23.677], [3.2, 2.518, 19.947], [6.443, 3.746, 18.446], [0.722, 6.982, 17.498], [5.049, 6.461, 19.546], [6.69, 1.292, 23.617], [8.439, 3.792, 21.86], [6.686, 6.543, 23.625], [9.224, 2.738, 15.458], [10.048, 8.523, 15.35], [4.97, 10.089, 13.692], [9.979, 2.229, 13.444], [8.043, 4.517, 15.059], [2.222, 4.648, 12.105], [4.506, 6.692, 10.031], [5.081, 2.214, 18.006], [5.536, 1.692, 14.77], [1.581, 10.137, 14.499], [0.686, 4.071, 17.2], [6.224, 4.109, 13.779], [9.891, 5.752, 15.621], [3.93, 5.805, 12.784], [10.448, 7.099, 14.381], [1.415, 2.238, 14.596], [6.282, 10.098, 16.137], [3.361, 6.757, 14.244], [3.696, 3.093, 13.54], [3.342, 3.056, 16.262], [6.003, 6.193, 12.823]]}, "run_times": ["melt and quench of 2 cells with the learned potential PET-MAD, 64 runs (165 atoms): 2,220 to 6,643 s each on 4 vCPUs (AMD EPYC, Intel Xeon).", "r²SCAN relaxation in VASP, 127 runs (165 atoms): 1,233 to 15,288 s each on 16 vCPUs (AMD EPYC, Intel Xeon).", "HSE06 single point in VASP, 4 runs (165 atoms): 1,239 to 1,842 s each on 16 vCPUs (AMD EPYC, Intel Xeon)."]}